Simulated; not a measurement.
{"formula": "SbAsSe3", "space_group": "P2_1/m", "property": "band gap under pressure", "method": {"name": "r²SCAN+rVV10, from cells of slightly less and more volume with the shape and atoms relaxed, at 0 K", "program": "dft", "known_error": "In our tests of r²SCAN on nine mostly stiff crystals without moments, the gap's dE/d ln V was on average 1.0 eV from the measured one and its dE/dP 7 meV per GPa, though a soft crystal's error per GPa can be many times that."}, "notes": ["Its molecules, chains or layers are only weakly bound to one another, so the modulus, and any slope per GPa, is rough.", "The slopes leave out spin–orbit coupling, which can change them."], "caution": "Some of these results are doubtful; see the notes after them.", "values": {"gap_slope_with_pressure_meV_per_GPa": -68.6, "gap_slope_with_log_volume_eV": 1.61, "least_direct_gap_slope_with_log_volume_eV": null, "hydrostatic_bulk_modulus_GPa": 23.5}, "structure": {"cell": {"a": 6.014, "b": 3.999, "c": 10.818, "beta": 87.35}, "sites": [["Sb", "2e", 0.2708, 0.25, 0.4328], ["As", "2e", 1.0042, 0.25, 0.8567], ["Se", "2e", 0.625, 0.25, 0.7427], ["Se", "2e", 0.764, 0.25, 1.0446], ["Se", "2e", 0.8611, 0.25, 0.3755]], "relaxed_in": "r²SCAN+rVV10", "starting_structure": "a calculated one from the Alexandria database"}, "ground_state": {"method": "r²SCAN+rVV10", "program": "dft", "energy_above_hull_meV_per_atom": 102, "band_gap_eV": 0.34, "band_gap_with_spin_orbit_eV": 0.32, "magnetic_order": "none"}, "notes_on_the_results": {"notes": ["With 1% less and more volume (steps of 0.01 in ln V), and the shape and atoms relaxed, the pressure changes by +0.25 and −0.22 GPa, which is a bulk modulus of 23.5 GPa. Each 1% of volume changes a by 0.38%, b by 0.39% and c by 0.23%, and the angles too.", "The r²SCAN+rVV10 gap changes by −16 meV when squeezed and by +16 meV when stretched, so dE/d ln V is 1.61 eV and dE/dP is −68.6 meV per GPa.", "The least direct gap changes by +2 meV when squeezed and by +2 meV when stretched. Those make no single slope. The squeezed side alone gives a dE/d ln V of −0.17 eV and the stretched side 0.25, and neither counts as a result.", "The remaining notes are on the crystal's structure and ground state.", "The crystal's relaxation moved far from the starting structure.", "Another structure of this formula, one from Alexandria in space group Pnma, lies 88 meV per atom below the crystal.", "In r²SCAN+rVV10, a gap as narrow as this crystal's is often half the real one, or less."]}, "run_times": {"this_property": ["r²SCAN+rVV10 relaxation in a fixed cell, 9 runs (10 atoms, 144 k-points): from 9 s (1 step) to 29 s (9 steps) on 16 vCPUs (AMD EPYC), summing to 2.6 min.", "r²SCAN+rVV10 single point with band energies, 3 runs (10 atoms, bands at 46 k-points): from 7 s to 9 s (both of those: 100 k-points) on 16 vCPUs (AMD EPYC), summing to 25 s.", "Together these used 49 vCPU-minutes."]}}